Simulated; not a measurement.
{"formula": "CaBeSi2O6", "space_group": "C2/c", "property": "relaxed structure and formation energy", "method": {"name": "r²SCAN", "program": "dft", "known_error": "On oxides and halides in our tests, it missed measured formation enthalpies by 0.07 eV per atom and volumes by 1% on average. Its competing phases and elements may have used any of our builds. Put on one zero, their energies agreed within 0.13 meV per atom in nine of ten, but about one magnetic run in fifty ended in another state."}, "notes": ["A learned potential took the relaxation's first steps, and DFT finished it. No distortion of lower symmetry was looked for, except any that an order of spins or orbitals brings, so the crystal may be unstable against one.", "The hull is built from a list of measured and predicted phases of these elements, in the same method. Most of those were relaxed by a learned potential and then loosely by DFT, which in a few left the potential's cell as it was.", "A label such as O1 counts that element's sites, in the structure's order.", "The formation energy is relative to fcc Ca, hcp Be, diamond Si and O₂ molecules.", "Our list of phases has no other structure of this formula, so none was compared.", "The gap in r²SCAN is typically 20 to 30% too narrow, by our tests."], "structure": {"cell": {"a": 9.79, "b": 9.598, "c": 5.443, "beta": 115.25}, "sites": [["Ca", "4e", 0, 0.1231, 0.25], ["Be", "4e", 0, 0.7958, 0.25], ["Si", "8f", 0.1948, 0.4169, 0.152], ["O", "8f", 0.0948, 0.2792, 0.0381], ["O", "8f", 0.1216, 0.0985, 0.7072], ["O", "8f", 0.1584, 0.4726, 0.4036]], "relaxed_in": "r²SCAN", "before_relaxation": {"source": "a calculated one from the Alexandria database", "space_group": "C2/c", "cell": {"a": 9.955, "b": 9.705, "c": 5.505, "beta": 115.78}, "sites": [["Ca", "4e", 0, 0.1249, 0.25], ["Be", "4e", 0, 0.7955, 0.25], ["Si", "8f", 0.1961, 0.4164, 0.1472], ["O", "8f", 0.0948, 0.2793, 0.0384], ["O", "8f", 0.1207, 0.0997, 0.7072], ["O", "8f", 0.1602, 0.4763, 0.3946]]}}, "values": {"formation_energy_eV_per_atom": -3.114, "energy_above_hull_meV_per_atom": 36, "cohesive_energy_eV_per_atom": 6.34, "band_gap_eV": 5.65, "gap_is_direct": false, "least_direct_gap_eV": 5.69, "density_g_per_cm3": 2.89, "volume_Å3_per_atom": 11.56, "magnetic_order": "none", "dimensions_of_bonding": 3, "is_polar": false, "nearest_neighbours_Å": {"Si–O": 1.6, "Be–O": 1.61, "Ca–O": 2.27}, "neighbours": {"Ca": "6 O (2 at 2.27, 2 at 2.31 and 2 at 2.50 Å) [2 more O at 3.19 Å]", "Be": "4 O (2 at 1.61 and 2 at 1.66 Å) [BeO₄ tetrahedron, angles 104 to 127°]", "Si": "4 O (1 at 1.60, 2 at 1.63 and 1 at 1.64 Å) [SiO₄ tetrahedron, angles 103 to 118°]", "O1": "1 Si at 1.60 Å, 1 Be at 1.61 Å and 1 Ca at 2.31 Å", "O2": "1 Si at 1.63 Å, 1 Be at 1.66 Å and 2 Ca at 2.27 and 2.50 Å", "O3": "2 Si at 1.63 and 1.64 Å (148° apart)"}, "shortest_distances_of_other_pairs_Å": {"Ca–Be": 2.83, "Be–Si": 3.0, "Si–Si": 3.15, "Ca–Si": 3.37, "Ca–Ca": 3.6}, "lowest_mixture_of_other_formulas": [{"formula": "Ca2BeSi2O7", "space_group": "P-42_1m", "share_of_atoms": 0.6, "formation_energy_eV_per_atom": -3.238, "structure_is_from": "the Materials Project"}, {"formula": "SiO2", "space_group": "P3_221", "share_of_atoms": 0.225, "formation_energy_eV_per_atom": -3.021, "structure_is_from": "the Materials Project"}, {"formula": "Be2SiO4", "space_group": "R-3", "share_of_atoms": 0.175, "formation_energy_eV_per_atom": -3.012, "structure_is_from": "the Materials Project"}], "energy_above_that_mixture_meV_per_atom": 36}, "notes_on_the_results": {"notes": ["Through its 6 O, Ca shares edges with 2 Ca and 3 Be, and corners with 6 Si. Through its 4 O, Be shares edges with 3 Ca, and corners with 4 Si. Through its 4 O, Si shares corners with 3 Ca, 2 Be and 2 Si (Si–O–Si 148°).", "No moments survive from a start with parallel spins.", "The band gap is indirect, from the zone-boundary point k = (0, 1, 0) to Γ. The least direct gap lies at Γ. Here k is in the reciprocal axes of the conventional cell."]}, "run_times": {"relaxation_and_ground_state": ["The learned potential PET-MAD, first guess at the structure, which DFT may not use (20 atoms): 18 s on 4 vCPUs (AMD EPYC).", "r²SCAN single point (20 atoms, 40 k-points, spin-polarised): 16 s on 4 vCPUs (Intel Xeon).", "r²SCAN single point (20 atoms, 168 k-points): 16 s on 16 vCPUs (Intel Xeon).", "r²SCAN relaxation (20 atoms, 40 k-points, 6 steps): 10 s on 16 vCPUs (Intel Xeon).", "r²SCAN single point with band energies (20 atoms, 40 k-points, bands at 105 k-points): 11 s on 16 vCPUs (Intel Xeon).", "r²SCAN single point with band energies (20 atoms, 40 k-points, bands at 10 k-points): 15 s on 4 vCPUs (Intel Xeon).", "Together these used 13 vCPU-minutes."]}}